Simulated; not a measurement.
{"formula": "SrPtF6", "space_group": "R-3", "property": "band gap under pressure", "method": {"name": "r²SCAN, from cells of slightly less and more volume with the shape and atoms relaxed, at 0 K", "program": "dft", "known_error": "In our tests of r²SCAN on nine mostly stiff crystals without moments, the gap's dE/d ln V was on average 1.0 eV from the measured one and its dE/dP 7 meV per GPa, though a soft crystal's error per GPa can be many times that."}, "notes": ["The slopes leave out spin–orbit coupling, which can change them.", "The remaining notes are on the crystal's structure and ground state.", "In our tests on compounds of Rh, Ir, Pd, Pt or Au with oxygen or a halogen, the gap in r²SCAN was typically 30 to 50% narrower than HSE06's, which may itself be too wide.", "With spin–orbit coupling a gap in r²SCAN is usually too narrow, so it needn't be nearer the real one than the gap without."], "caution": "Some of these results are doubtful; see the notes after them.", "values": {"gap_slope_with_pressure_meV_per_GPa": -15.1, "gap_slope_with_log_volume_eV": 0.25, "least_direct_gap_slope_with_log_volume_eV": -0.17, "hydrostatic_bulk_modulus_GPa": 16.4}, "structure": {"cell": {"a": 5.315, "c": 15.408}, "sites": [["Sr", "3a", 0, 0, 0], ["Pt", "3b", 0, 0, 0.5], ["F", "18f", 0.0262, 0.306, 0.4251]], "relaxed_in": "r²SCAN", "starting_structure": "a calculated one, made by putting other elements into a structure from the Materials Project or the Crystallography Open Database and relaxing it with the learned potential PET-OMat"}, "ground_state": {"method": "r²SCAN", "program": "dft", "energy_above_hull_meV_per_atom": 36, "band_gap_eV": 3.26, "band_gap_with_spin_orbit_eV": 3.01, "magnetic_order": "none"}, "notes_on_the_results": {"notes": ["With 2% less and more volume (steps of 0.02 in ln V), and the shape and atoms relaxed, the pressure changes by +0.37 and −0.28 GPa, which is a bulk modulus of 16.4 GPa. Each 1% of volume changes a by 0.47% and c by 0.07%.", "The r²SCAN gap changes by −5 meV when squeezed and by +5 meV when stretched, so dE/d ln V is 0.25 eV and dE/dP is −15.1 meV per GPa.", "The least direct gap changes by +3 meV when squeezed and by −3 meV when stretched, so its dE/d ln V is −0.17 eV and its dE/dP is 10.2 meV per GPa.", "A slope of under 1 eV in the volume is within the method's error, so even its sign is unsure.", "The remaining notes are on the crystal's structure and ground state.", "The crystal lies 36 meV per atom above another structure of this formula, one from our own calculations in space group R-3 too but with its atoms arranged differently."]}, "run_times": {"this_property": ["r²SCAN relaxation in a fixed cell, 7 runs (8 atoms, 7×7×7 k-mesh): from 4 s to 8 s (both of those: 3 steps) on 16 vCPUs, summing to 41 s.", "r²SCAN single point with band energies, 3 runs (8 atoms, 81 k-points, bands at 52 k-points): 9 to 10 s each on 4 vCPUs (Intel Xeon), summing to 28 s.", "Together these used 13 vCPU-minutes."]}}